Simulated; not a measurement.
{"formula": "Rh4InBi12", "space_group": "Im-3", "property": "Bader charges", "method": {"name": "r²SCAN+rVV10, with Bader's analysis of the density", "program": "our DFT code", "known_error": "In our tests on over 100 crystals, our DFT code's and VASP's mean charges of an element differed by 0.01 e in the median, and by about 0.3 e at most, in perchlorates, where our DFT code's match a calculation with all the electrons."}, "notes": ["A Bader charge is not an oxidation state: in a salt it's usually smaller, and in an alloy it also counts how the atoms share the space.", "Our own script averages the atoms' charges, and gives any maximum of the density on a bond between two like atoms of a non-metal or metalloid to those atoms.", "Electrons between the atoms, as in an electride, count as an atom's unless the density has a maximum there.", "The values leave out spin–orbit coupling."], "values": {"mean_charges_e": {"Rh": -0.57, "In": 0.34, "Bi": 0.16}, "mean_basin_volumes_Å3": {"Rh": 20.2, "In": 27.5, "Bi": 29.0}}, "structure": {"cell": {"a": 9.701}, "sites": [["Rh", "8c", 0.25, 0.25, 0.25], ["In", "2a", 0, 0, 0], ["Bi", "24g", 0, 0.1579, 0.3349]], "relaxed_in": "r²SCAN+rVV10", "starting_structure": "a calculated one from the Alexandria database"}, "ground_state": {"method": "r²SCAN+rVV10", "program": "our DFT code", "energy_above_hull_meV_per_atom": 15, "magnetic_order": "none"}, "run_times": {"this_property": ["Our DFT code, r²SCAN+rVV10 single point with Bader charges (17 atoms, 6×6×6 k-mesh): 16 s on 16 vCPUs (Intel Xeon)."]}}